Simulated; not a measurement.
{"formula": "Ca8RhAu2", "space_group": "C2/m", "property": "Bader charges", "method": {"name": "r²SCAN, with Bader's analysis of the density", "program": "our DFT code", "known_error": "In our tests on over 100 crystals, our DFT code's and VASP's mean charges of an element differed by 0.01 e in the median, and by about 0.3 e at most, in perchlorates, where our DFT code's match a calculation with all the electrons."}, "notes": ["Sites are numbered by element in the order of the structure's list, and are given only where an element's atoms differ by 0.05 e or more.", "A Bader charge is not an oxidation state: in a salt it's usually smaller, and in an alloy it also counts how the atoms share the space.", "Our own script averages the atoms' charges, and gives any maximum of the density on a bond between two like atoms of a non-metal or metalloid to those atoms.", "Electrons between the atoms, as in an electride, count as an atom's unless the density has a maximum there.", "The values leave out spin–orbit coupling."], "structure": {"cell": {"a": 18.635, "b": 5.056, "c": 7.177, "beta": 106.82}, "sites": [["Ca", "4i", 0.0903, 0, 0.4251], ["Ca", "4i", 0.162, 0, 0.9622], ["Ca", "4i", 0.2906, 0, 0.6841], ["Ca", "4i", 0.4669, 0, 0.1905], ["Rh", "2a", 0, 0, 0], ["Au", "4i", 0.3146, 0, 0.2904]], "relaxed_in": "r²SCAN", "starting_structure": "a calculated one from the Alexandria database"}, "values": {"mean_charges_e": {"Ca": 1.16, "Rh": -3.53, "Au": -2.88}, "charges_of_unlike_sites_e": {"Ca1": 1.07, "Ca2": 1.23, "Ca3": 1.19, "Ca4": 1.16}, "mean_basin_volumes_Å3": {"Ca": 18.6, "Rh": 62.4, "Au": 56.2}}, "ground_state": {"method": "r²SCAN", "program": "our DFT code", "energy_above_hull_meV_per_atom": 73, "magnetic_order": "none"}, "run_times": {"this_property": ["Our DFT code, r²SCAN single point with Bader charges (11 atoms, 288 k-points): 18 s on 16 vCPUs (Intel Xeon)."]}}